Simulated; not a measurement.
{"formula": "SmBiW2O9", "space_group": "Pnma", "property": "the band gap in LAK, TASK, mTASK or HLE17, semilocal stand-ins for a hybrid", "method": {"name": "a meta-GGA made for gaps, starting from the crystal as relaxed in r²SCAN", "program": "VASP 6.6.1", "settings": {"functional": "HLE17"}, "run_in": "HLE17", "in_general": "Each meta-GGA is self-consistent on the ground state's structure and magnetic order, without spin–orbit coupling. Against measured gaps, our mean signed errors for s–p semiconductors and for insulators over 4.5 eV were: TASK +0.1 and −0.5 eV, mTASK +0.4 and +0.5, LAK −0.2 and −2.4, HLE17 −0.3 and −1.7, and r²SCAN −0.6 and −2.5. All were low for oxides with empty d shells, and TASK averaged −0.7 in oxides and fluorides. VASP gives the levels, and our own scripts find the band edges. Any check in GPAW calls Libxc through a wrapper of our own for LAK and HLE17, and makes some of its PAW files afresh.", "caveats": ["HLE17's authors scaled its exchange and correlation empirically, partly to match semiconductors' measured band gaps, and this crystal may have been among those used.", "Our PAW files hold the 4f electrons of Sm in the core, as those of a trivalent ion, so its 4f moments and levels are left out unless a method treats that shell by name."]}, "structure": {"cell": {"a": 32.444, "b": 5.67, "c": 4.005}, "sites": [["Sm", "4c", 0.167, 0.25, 0.2313], ["Bi", "4c", 0.0273, 0.25, 0.8032], ["W", "4c", 0.2938, 0.25, 0.2962], ["W", "4c", 0.422, 0.25, 0.7955], ["O", "4c", 0.24, 0.25, 0.2226], ["O", "4c", 0.2978, 0.25, 0.7402], ["O", "4c", 0.4277, 0.25, 0.2397], ["O", "8d", 0.0284, 0.5228, 0.2332], ["O", "8d", 0.1114, 0.5041, 0.2325], ["O", "8d", 0.1789, 0.0237, 0.7271]], "relaxed_in": "r²SCAN", "starting_structure": "a measured one from the Crystallography Open Database"}, "values": {"band_gap_in_HLE17_in_eV": 3.03, "excess_of_the_least_direct_gap_over_the_band_gap_in_HLE17_in_eV": 0.23}, "notes_on_the_results": {"notes": ["Band gap in HLE17, by VASP, on the structure that r²SCAN gave: 3.03 eV, indirect, from a point near k = (0.35, 0.35, 0.5) to Γ. The least direct gap is 3.26 eV, at a point near k = (0, 0.2, 0). Here k is in the reciprocal axes of the conventional cell.", "Band gap in r²SCAN itself, by our DFT code in the ground state: 3.50 eV, indirect, from a point near k = (0.35, 0.35, 0.5) to Γ."]}, "run_times": {"this_calculation": ["VASP, HLE17 ground state and band-edge search (52 atoms, 20 k-points): 57 min on 16 vCPUs (AMD EPYC)."]}}